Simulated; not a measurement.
{"formula": "Ba(O2)5", "space_group": "P4/mmm", "property": "effective masses", "method": {"name": "r²SCAN+rVV10 without spin–orbit coupling or phonons, as the bare bands' conductivity masses, averaged over each edge's carriers at 300 K", "program": "The DFT code and BoltzTraP2 26.3.1", "known_error": "We have no test on magnets or on bands as narrow as its electrons' and holes', whose masses depend strongly on the functional, and whose real carriers often hop as small polarons."}, "notes": ["A carrier's mass is the harmonic mean over directions.", "The distance to the next band is the least at one k-point, among the states within 0.1 eV of the edge.", "The moments are held in their order, which a real crystal may have lost at 300 K. Another order, even of nearly the same energy, can halve or double a heavy mass.", "Values are capped at 50 mₑ. A heavier mass is only rough, and the interpolation's noise can make it far too light.", "The remaining notes are on the crystal's structure and ground state.", "A real form can lie above another if it is made at high pressure or temperature. DFT can also misrank two forms, as r²SCAN puts rutile above anatase, and hcp Co above bcc.", "Where the moments lie on non-metals, the gap in r²SCAN+rVV10 can be far narrower than a hybrid functional's.", "r²SCAN+rVV10 can choose the wrong magnetic order, or give one to a crystal that really has none."], "caution": "Some of these results are doubtful; see the notes after them.", "values": {"electron_mass_mₑ": 6.2, "electron_masses_by_direction_mₑ": {"in the ab plane": 4.1, "along c": "over 50"}, "electron_density_of_states_mass_mₑ": 6.3, "effective_density_of_conduction_states_at_300_K_per_cm3": 3.9e+20, "distance_to_the_next_conduction_band_of_its_spin_eV": 0.27, "hole_mass_mₑ": 3.1, "hole_masses_by_direction_mₑ": {"in the ab plane": 2.1, "along c": "over 50"}, "hole_density_of_states_mass_mₑ": 4.1, "effective_density_of_valence_states_at_300_K_per_cm3": 2.1e+20, "distance_to_the_next_valence_band_of_its_spin_eV": 0.62}, "structure": {"cell": {"a": 6.147, "c": 5.133}, "sites": [["Ba", "1a", 0, 0, 0], ["O", "2h", 0.5, 0.5, 0.1176], ["O", "8s", 0.3989, 0, 0.2035]], "relaxed_in": "r²SCAN+rVV10", "starting_structure": "a calculated one from the Alexandria database"}, "ground_state": {"method": "r²SCAN+rVV10", "program": "dft", "energy_above_hull_meV_per_atom": 189, "magnetic_order": "antiferromagnetic", "kind_of_order_is_decided_in_this_method": false}, "notes_on_the_results": {"notes": ["Electrons: 4.11 mₑ in the ab plane and 1900 along c, with a harmonic mean of 6.16. Their density-of-states mass, with all bands and valleys, is 6.27 mₑ. At the edge's own wavevector, the next band of its spin lies 0.60 eV higher. Among the states within 0.1 eV of the edge, that vertical distance falls to about 0.27 eV.", "Holes: 2.09 mₑ in the ab plane and 18000 along c, with a harmonic mean of 3.13. Their density-of-states mass, with all bands and valleys, is 4.15 mₑ. At the edge's own wavevector, the next band of its spin lies 0.66 eV lower. Among the states within 0.1 eV of the edge, that vertical distance falls to about 0.62 eV.", "The gap of these bands, 0.17 eV, is well under HSE06's, 0.86, so their edges may be other states than the real ones, or have other shapes.", "The magnetic cell is twice as large as the crystal's primitive cell. That folds the bands, so the next band can be the same one, brought from another wavevector.", "The remaining notes are on the crystal's structure and ground state.", "Another structure of this formula, one from the Materials Project in space group P4/mcc, lies 22 meV per atom below the crystal.", "The magnetic order is undecided, since the lowest states are too close to rank with confidence."]}, "run_times": {"this_property": ["r²SCAN+rVV10 single point with band energies, 6 runs (22 atoms, 100 k-points, spin-polarised): from 12 s (bands at 27 k-points) to 40 s (bands at 320 k-points) on 16 vCPUs (AMD EPYC), summing to 2.9 min.", "BoltzTraP2, band interpolation and Boltzmann transport (22 atoms, 12 bands, 140 irreducible k-points): 5 s on 4 vCPUs (Intel Xeon).", "Together these used 46 vCPU-minutes."]}}